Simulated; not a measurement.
{"formula": "LiTbP4O12", "space_group": "C2/c", "property": "dielectric response", "method": {"name": "r²SCAN perturbation theory, at 0 K", "program": "our DFT code", "known_error": "In our tests against measurements, in r²SCAN, electronic permittivities of main-group and closed-shell compounds were typically 4% too high (65 crystals), and static ones under 20 were 4% off (85, mostly measured at room temperature); in oxides with 4f in the core, three electronic ones were within 7% and four static ones under 30 were 1 to 22% off."}, "notes": ["The indices and the reflectance, at normal incidence, hold well below the gap and above the vibrations, and the polarisability is by Clausius and Mossotti's relation. A single permittivity is a mean over directions, and the single index and the reflectance follow from the mean electronic permittivity. The principal indices are listed lowest first, and the birefringence is their spread.", "Tensors have x along a and y in the plane of a and b, and a Born tensor is that of the atom at its site's listed position, with a row for each direction of the field. An element's sites are numbered in the structure's order.", "The listed frequencies are harmonic, at Γ and transverse, with each degenerate set given once. Stability away from Γ wasn't calculated.", "The remaining notes are on the crystal's structure and ground state.", "Tb is calculated as trivalent, with its 4f electrons held in the core, so their moment and levels are left out. Its PAW file is pslibrary's, regenerated with an added f projector that was set by agreement with VASP.", "Tb's filled 4f level can really lie above the anions' bands, and narrow the gap greatly.", "The gap in r²SCAN is usually too narrow, unless a real 4f level lies inside it."], "values": {"static_permittivity": 6.19, "electronic_permittivity": 2.61, "ionic_permittivity": 3.58, "refractive_index": 1.62, "principal_refractive_indices": [1.606, 1.616, 1.625], "birefringence": 0.019, "reflectance_below_the_gap": 0.055, "electronic_polarisability_Å3_per_formula_unit": 18.5, "static_permittivity_tensor": [[6.06, 0, 0.34], [0, 6.4, 0], [0.34, 0, 6.1]], "electronic_permittivity_tensor": [[2.61, 0, 0.03], [0, 2.61, 0], [0.03, 0, 2.61]], "born_charges_e": [{"site": "Li", "mean": 1.1, "tensor": [[1.01, 0, -0.07], [0, 1.08, 0], [-0.05, 0, 1.2]]}, {"site": "Tb", "mean": 4.06, "tensor": [[4.15, 0, -0.29], [0, 3.85, 0], [-0.47, 0, 4.18]]}, {"site": "P1", "mean": 3.62, "tensor": [[3.63, -0.19, 0.78], [0.01, 3.74, -0.4], [0.16, 0.36, 3.48]]}, {"site": "P2", "mean": 3.67, "tensor": [[3.68, 0.26, -0.08], [0.19, 3.84, -0.27], [0.69, 0, 3.49]]}, {"site": "O1", "mean": -1.57, "tensor": [[-2.15, -0.4, 0.2], [-0.28, -1.42, 0.05], [0.21, 0.12, -1.13]]}, {"site": "O2", "mean": -1.63, "tensor": [[-1.02, 0.04, -0.11], [0.05, -1.68, 0.61], [-0.18, 0.49, -2.19]]}, {"site": "O3", "mean": -1.6, "tensor": [[-1.06, -0.08, -0.14], [-0.16, -1.69, 0.64], [0.02, 0.7, -2.05]]}, {"site": "O4", "mean": -1.57, "tensor": [[-2.28, -0.12, 0.56], [-0.11, -1.13, -0.01], [0.4, -0.02, -1.29]]}, {"site": "O5", "mean": -1.72, "tensor": [[-1.09, -0.23, 0.07], [-0.33, -3.01, 0.37], [0.08, 0.22, -1.06]]}, {"site": "O6", "mean": -1.78, "tensor": [[-2.3, -0.44, -1.11], [-0.61, -1.1, -0.45], [-1.11, -0.25, -1.93]]}], "infrared_active_frequencies_cm-1": [99, 129, 136, 150, 150, 163, 168, 175, 180, 200, 202, 227, 278, 287, 307, 324, 336, 337, 344, 359, 387, 387, 395, 427, 433, 452, 463, 473, 498, 507, 510, 541, 574, 593, 596, 680, 726, 752, 808, 918, 1002, 1035, 1069, 1077, 1105, 1121, 1160, 1221, 1243, 1246, 1324], "permittivity_that_each_adds": [0.06, 0.24, 0.2, 0.22, 0.05, 0.46, 0.07, 0.16, 0.0, 0.01, 0.01, 0.0, 0.13, 0.0, 0.13, 0.0, 0.12, 0.02, 0.09, 0.01, 0.06, 0.01, 0.1, 0.08, 0.05, 0.05, 0.01, 0.01, 0.14, 0.01, 0.36, 0.03, 0.04, 0.0, 0.0, 0.0, 0.02, 0.03, 0.01, 0.14, 0.02, 0.2, 0.0, 0.04, 0.01, 0.02, 0.0, 0.01, 0.12, 0.03, 0.0], "other_optical_frequencies_cm-1": [71, 79, 92, 112, 119, 124, 124, 133, 152, 164, 183, 192, 200, 215, 224, 263, 284, 310, 316, 320, 338, 357, 385, 389, 400, 401, 416, 435, 446, 451, 476, 506, 525, 525, 565, 577, 591, 597, 696, 720, 770, 797, 917, 1007, 1048, 1070, 1084, 1100, 1128, 1178, 1218, 1226, 1246, 1258], "highest_polar_longitudinal_frequency_cm-1": 1338}, "structure": {"cell": {"a": 16.279, "b": 7.021, "c": 9.6, "beta": 126.14}, "sites": [["Li", "4e", 0, 0.2064, 0.25], ["Tb", "4e", 0, 0.7033, 0.25], ["P", "8f", 0.1374, 0.9471, 0.6602], ["P", "8f", 0.1463, 0.3493, 0.5969], ["O", "8f", 0.0648, 0.0032, 0.2025], ["O", "8f", 0.0704, 0.4147, 0.4161], ["O", "8f", 0.113, 0.2172, 0.0439], ["O", "8f", 0.1283, 0.3847, 0.7295], ["O", "8f", 0.1568, 0.1245, 0.5802], ["O", "8f", 0.2449, 0.079, 0.3428]], "relaxed_in": "r²SCAN", "starting_structure": "a measured one from the Crystallography Open Database"}, "ground_state": {"method": "r²SCAN", "program": "our DFT code", "energy_above_hull_meV_per_atom": 0, "magnetic_order_without_4f_moments": "none"}, "notes_on_the_results": {"notes": ["Of the 3.58 that the ions add to the mean permittivity, 0.46 comes from the vibration at 163 cm⁻¹ (kinetic energy 47% Tb, 33% O and 19% P) and 0.36 from that at 510 cm⁻¹ (57% O, 25% P and 18% Li). The lowest vibration that adds 0.1 or more is at 129 cm⁻¹ (50% O, 31% Tb and 19% P), and adds 0.24. The polar vibrations' mean frequency, weighted by what each adds and taken over inverse squares, is 219 cm⁻¹. That leaves out those under 129 cm⁻¹, which together add only 0.06.", "The lowest optical vibration's kinetic energy is 61% Tb, 26% O and 12% P, and the highest one's 56% O and 44% P.", "The structure's symmetry forbids piezoelectricity."]}, "run_times": {"this_property": ["Our DFT code, r²SCAN DFPT Γ-point phonons, permittivity and Born charges with their ground state (36 atoms, 24 k-points): 3.3 min on one H100 GPU."]}}